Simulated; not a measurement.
{"formula": "K2NaV3F12", "space_group": "R-3", "property": "magnetic ground state among collinear orders", "method": {"name": "r²SCAN+U (U = 1 eV on V)", "program": "dft", "known_error": "On oxides and halides with a U in our tests, it told rightly whether a magnet has a net moment or is an antiferromagnet in 158 of 184, missed measured ordered moments by 0.3 μB on average, and gave an order to 10 of 11 that really have none. Its competing phases and elements may have used any of our builds. Put on one zero, their energies agreed within 0.13 meV per atom in nine of ten, but about one magnetic run in fifty ended in another state."}, "notes": ["The moments are spins alone, and a site's is that within a sphere whose radius is about 0.4 of its atom's shortest bond.", "In our tests on five chlorides and bromides, the gap in r²SCAN with a U was up to 1.5 eV too narrow. We have tested no fluoride, whose gap may be several eV too narrow.", "With a U, an order of the d orbitals can distort a crystal far more than it really does."], "caution": "Some of these results are doubtful; see the notes after them.", "values": {"magnetic_order": "ferromagnetic", "kind_of_order_is_decided_in_this_method": false, "net_moment_μB_per_formula_unit": 6.0, "magnetisation_T": 0.25, "site_moments_μB": {"V": 1.51}, "list_of_orders": [{"order": "parallel spins", "energy_meV_per_magnetic_atom": 0}, {"order": "spins opposed in none of the V–V pairs at 3.73 Å, all at 6.11 Å and none at 6.45 Å", "energy_meV_per_magnetic_atom": 0.1}, {"order": "spins opposed in 1/3 of the V–V pairs at 3.73 Å, 1/6 at 6.11 Å and 2/3 at 6.45 Å", "energy_meV_per_magnetic_atom": 3.8}, {"order": "spins opposed in 1/3 of the V–V pairs at 3.73 Å, 1/3 at 6.11 Å and 2/3 at 6.45 Å", "energy_meV_per_magnetic_atom": 3.8}]}, "structure": {"cell": {"a": 7.451, "c": 17.148}, "sites": [["K", "6c", 0, 0, 0.3725], ["Na", "3a", 0, 0, 0], ["V", "9d", 0.5, 0, 0.5], ["F", "18f", 0.0071, 0.5027, 0.3902], ["F", "18f", 0.0734, 0.5412, 0.8298]], "relaxed_in": "r²SCAN+U (U = 1 eV on V)", "starting_structure": "a calculated one from the Alexandria database"}, "ground_state": {"method": "r²SCAN+U", "program": "dft", "energy_above_hull_meV_per_atom": 32}, "notes_on_the_results": {"notes": ["By their coarse meshes of k-points, the list's energies can be several meV off.", "The crystal's structure is within 0.1 Å of space group R-3m.", "The crystal's relaxation began in space group R-3m with 18 atoms in the primitive cell, and didn't keep that symmetry.", "The magnetic order is undecided, since the lowest states are too close to rank with confidence. One of them has opposed spins and no net moment, and the values are for another. The pairs that F bridges at over 140° are V–F–V at 3.73 Å (144°).", "This is the lowest state found from nine collinear starts. The list's distances and energies, per V, are from rougher runs with fewer k-points, on the structure relaxed from parallel spins. With the full k-points, and relaxed only where that promised a gain, the best other state lies 0.1 meV per V higher. The list leaves out further states, from +7.5 up.", "The electrons with a U may settle in several states, and this is the lowest that a search found in this cell. The orbitals with a U have less symmetry than the starting structure, and the atoms were free to follow."]}}